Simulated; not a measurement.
{"formula": "ScPd3Sn", "space_group": "Cmcm", "property": "orbital make-up of the electronic states", "method": {"name": "r²SCAN, with Löwdin's projections of the states", "program": "our DFT code", "known_error": "In our tests on 61 crystals, our DFT code and VASP agreed within 0.05 eV on a centre and 1 point on a share nine times in ten, but another choice of orbitals often changes a share by 10 to 60% of itself, and typically moves a centre by 0.1 eV, or by 0.3 for an early metal's d and 0.7 for a metal's p."}, "notes": ["Our DFT code projects the states on free atoms' orbitals, made orthogonal by Löwdin's method, and our own script averages over energy, so counts and shares are approximate.", "A shell's centre is the mean energy of the middle 80% of its filled states, over all its element's atoms, and its marks are the means around their 10% and 90% points. Its count includes its share of the bonds, so a formally empty shell has one too.", "Energies are from the Fermi level, and states are counted down to −12 eV, or −17 for Sc 3d, Sn 5s and Sn 5p. A shell may have gaps between its marks, so its centre is a mean and needn't be a level. Weight in a distant band can pull a mark far out, and the centre too.", "Densities of states are of both spins, and are converged to about 5%, except beside narrow peaks and in dips. Those at the Fermi level are averaged over about 0.1 eV, so beside a steep edge they take in its tail.", "The rest of the states lies in shells that aren't named, such as most elements' outer s, or in no orbital, as between the atoms. Most metals' empty p shells aren't projected on, so their neighbours' counts and shares take in part of that weight.", "The d shell of Sc is wide enough to take in part of the neighbours' states, so its weight in the filled states and at the Fermi level can be too high.", "These states are calculated without spin–orbit coupling, which would split Sn 5p."], "values": {"filled_shells": {"Sc 3d": {"electrons_per_atom": 1.7, "centre_eV": -2.63, "lower_mark_eV": -5.3, "upper_mark_eV": -0.3}, "Pd 4d": {"electrons_per_atom": 9.4, "centre_eV": -3.18, "lower_mark_eV": -4.7, "upper_mark_eV": -1.6}, "Sn 5s": {"electrons_per_atom": 1.3, "centre_eV": -8.23, "lower_mark_eV": -9.3, "upper_mark_eV": -2.4}, "Sn 5p": {"electrons_per_atom": 2.9, "centre_eV": -3.56, "lower_mark_eV": -5.6, "upper_mark_eV": -0.6}}, "states_at_the_fermi_level_per_eV_per_atom": 0.42, "mean_states_per_eV_per_atom_in_ranges_from_the_fermi_level": {"−1.5 to 0 eV": 0.53, "−0.3 to 0 eV": 0.39, "0 to 0.3 eV": 0.44, "0 to 1.5 eV": 0.34}, "shares_at_the_fermi_level_percent": {"Sc 3d": 30, "Pd 4d": 25, "Sn 5p": 22, "Sn 5s": 2, "the rest": 21}, "states_at_the_fermi_level_per_eV_per_atom_of_its_element": {"Sc 3d": 0.64, "Pd 4d": 0.18, "Sn 5s": 0.049, "Sn 5p": 0.46}}, "structure": {"cell": {"a": 4.768, "b": 14.917, "c": 4.755}, "sites": [["Sc", "4c", 0, 0.1438, 0.25], ["Pd", "4c", 0, 0.5529, 0.25], ["Pd", "4c", 0, 0.7481, 0.25], ["Pd", "4c", 0, 0.9463, 0.25], ["Sn", "4c", 0, 0.3583, 0.25]], "relaxed_in": "r²SCAN", "starting_structure": "a calculated one from the Alexandria database"}, "ground_state": {"method": "r²SCAN", "program": "our DFT code", "energy_above_hull_meV_per_atom": 4, "magnetic_order": "none"}, "notes_on_the_results": {"notes": ["Within 1.5 eV of the Fermi level the density of states, per eV and atom and averaged over about 0.1 eV, is highest (0.84) at −1.05 eV. Within 1.5 eV of the Fermi level it is lowest (0.25) at +1.20 eV."]}, "run_times": {"this_property": ["Our DFT code, r²SCAN single point with density of states (10 atoms, 8×8×8 k-mesh, 3,150-point k-mesh for the density of states): 47 s on 16 vCPUs (AMD EPYC)."]}}